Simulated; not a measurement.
{"formula": "CsSrBrCl2", "space_group": "P4/mmm", "property": "band gap", "method": {"name": "HSE06, without phonons or spin–orbit coupling, but for the values that name the coupling", "program": "dft"}, "notes": ["The change that spin–orbit coupling makes to the gap is from HSE06 made self-consistent with it."], "structure": {"cell": {"a": 5.617, "c": 5.937}, "sites": [["Cs", "1a", 0, 0, 0], ["Sr", "1d", 0.5, 0.5, 0.5], ["Br", "1c", 0.5, 0.5, 0], ["Cl", "2e", 0, 0.5, 0.5]], "relaxed_in": "r²SCAN+rVV10", "starting_structure": "a calculated one from the Alexandria database"}, "values": {"band_gap_eV": 5.98, "gap_type": "indirect", "valence_top_at": "A", "conduction_bottom_at": "Γ", "least_direct_gap_eV": 6.15, "least_direct_gap_at": "Γ", "band_gap_with_spin_orbit_eV": 5.87, "least_direct_gap_with_spin_orbit_eV": 6.03}, "ground_state": {"method": "r²SCAN+rVV10", "program": "dft", "energy_above_hull_meV_per_atom": 52, "band_gap_eV": 5.36, "magnetic_order": "none"}, "notes_on_the_results": {"on_the_method": {"known_error": "In our tests on ten ionic halides to which it gave 4 to 6 eV, HSE06 was 1.1 to 2.6 eV narrower than the measured band gap."}}, "run_times": {"this_property": ["HSE06 single point (5 atoms, 32 k-points): 9 s on 16 vCPUs (Intel Xeon).", "r²SCAN+SOC single point with band energies (5 atoms, 36 k-points, with a search for the band edges over many further k-points): 12 s on 16 vCPUs (Intel Xeon).", "HSE06+SOC single point (5 atoms, 32 k-points): 27 s on 16 vCPUs (Intel Xeon).", "r²SCAN single point, 2 runs (5 atoms): 4 s (48 k-points) and 7 s (200 k-points) on 4 vCPUs (Intel Xeon).", "r²SCAN single point with band energies, 2 runs (5 atoms, 48 k-points): 5 s (bands at 6 k-points) and 10 s (bands at 43 k-points) on 4 vCPUs (Intel Xeon).", "Together these used 15 vCPU-minutes."]}}